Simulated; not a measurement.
{"material": "amorphous Y₀.₉Zn₀.₁O₁.₄₅ on GaN", "family": "amorphous insulators on GaN and silicon carbide", "design": {"channel": "GaN", "host": "Y", "guest": "Zn", "share": 0.1, "nitrogen": 0}, "what": "one cell of amorphous Y₀.₉Zn₀.₁O₁.₄₅", "formula": "Y36Zn4O58", "method": "Quenched from the melt with the learned potential PET-MAD, which also gave the vibrations, and relaxed with its cell in r²SCAN (our DFT code). The gap with vibrations is from one snapshot, so its difference from the gap at rest is noisy. A gap is at Γ. It passes over one filled level for every 20 anions, and up to as many empty ones that are spread over fewer than ten atoms. The optical permittivity is from r²SCAN in VASP.", "check_against_measurements": {"summary": "Barriers for holes were compared with 18 photoemission values from three groups, mostly of simple oxides on GaN. A change of insulator within one group's values was 0.63 eV off, against 1.03 eV for predicting no change, but among the metal oxides alone it was hardly better than predicting no change. Barriers for electrons failed the same check (1.6 eV off, no better than no change), and oxynitrides, the interface's own dipole and the other properties are unchecked.", "properties": {"barrier for holes": {"bar": "missed, with an error in a change of 0.63 eV, where 0.5 was allowed and predicting no change gives 1.03", "least_change_taken_as_resolved": "0.65 eV"}}, "failed": {"barrier for electrons": "an error in a change of 1.63 eV, against a bar of 0.50 and 1.60 for predicting no change"}}, "known_limit": "Against 12 measured cases on GaN and SiC, ten of this method's conduction edges were within about 0.8 eV, as often high as low. MgO's was about 3 eV too low, and that of an oxide of Al and Ti 1.5 eV too high. So a change in the barrier for electrons between insulators was no better than predicting none.", "caveats": ["By our own rule, a cell is partly crystallised if its cations' strongest Bragg peak is over half a perfect crystal's. Glassy ones have 0.15 to 0.4 of it, and some lie between.", "The hybrid's gaps of these glasses can miss those of real films by about 2 eV either way. Silica's is 9.9 eV against a measured 8.9 (Afanas'ev and Stesmans, 2000), and MgO's barriers on GaN are 2.3 eV for holes and 0.1 for electrons, against a measured 1.2 and 2.8 (Supardan and colleagues, 2019)."], "quench_ps": 13.8, "partly_crystallised": false, "density_g_cm3": 5.066, "optical_permittivity_zz": 3.865, "gap_ev": {"r2scan": 3.9, "hse06": 4.928, "dielectric_dependent_pbe0": 5.745, "dielectric_dependent_pbe0_with_vibrations": 5.493}, "cations": {"Y": {"anions_around": 6.25, "median_bond_angstrom": 2.29}, "Zn": {"anions_around": 3.75, "median_bond_angstrom": 1.924}}, "largest_force_left_ev_angstrom": 0.066, "structure_from_learned_potential": {"lattice_angstrom": [[11.292, 0.0, 0.0], [0.0, 11.292, 0.0], [0.0, 0.0, 11.292]], "sites_fractional": [["Y", 0.1233, 0.4857, 0.7346], ["Y", 0.4327, 0.1674, 0.2728], ["Y", 0.7065, 0.8845, 0.617], ["Y", 0.1869, 0.9818, 0.3936], ["Y", 0.9677, 0.7753, 0.4784], ["O", 0.1777, 0.1552, 0.4681], ["O", 0.1174, 0.3686, 0.5837], ["Y", 0.1788, 0.4245, 0.0504], ["O", 0.0292, 0.3479, 0.3555], ["O", 0.9063, 0.4708, 0.7046], ["O", 0.291, 0.5443, 0.4181], ["O", 0.6602, 0.1048, 0.9472], ["O", 0.4405, 0.6972, 0.5637], ["Y", 0.7194, 0.0492, 0.369], ["O", 0.008, 0.1555, 0.6993], ["O", 0.3487, 0.3286, 0.979], ["O", 0.3657, 0.2941, 0.5341], ["O", 0.6169, 0.8569, 0.0151], ["Y", 0.454, 0.9077, 0.135], ["O", 0.8784, 0.1604, 0.4343], ["Y", 0.7864, 0.1198, 0.7878], ["O", 0.568, 0.4745, 0.409], ["Y", 0.9285, 0.4888, 0.2818], ["O", 0.616, 0.4466, 0.935], ["Y", 0.758, 0.989, 0.0674], ["O", 0.8696, 0.6564, 0.3547], ["Y", 0.7488, 0.7734, 0.2572], ["Y", 0.9864, 0.6759, 0.0258], ["O", 0.5827, 0.1926, 0.4087], ["O", 0.5181, 0.3454, 0.7165], ["O", 0.6306, 0.9358, 0.2371], ["O", 0.8266, 0.6232, 0.9219], ["O", 0.8116, 0.374, 0.1889], ["Zn", 0.3226, 0.9545, 0.6793], ["O", 0.6214, 0.8011, 0.7749], ["Y", 0.0139, 0.2166, 0.9048], ["Y", 0.9686, 0.1987, 0.2436], ["Zn", 0.4107, 0.3761, 0.1311], ["O", 0.3691, 0.0996, 0.745], ["O", 0.1451, 0.0544, 0.9175], ["Y", 0.9078, 0.6639, 0.751], ["O", 0.8905, 0.8343, 0.1175], ["O", 0.587, 0.975, 0.4978], ["O", 0.1345, 0.5696, 0.9204], ["Y", 0.4341, 0.449, 0.8534], ["Y", 0.2448, 0.7113, 0.5642], ["Y", 0.7204, 0.4102, 0.7641], ["Y", 0.0551, 0.9453, 0.0644], ["O", 0.3395, 0.5326, 0.1409], ["O", 0.0154, 0.7954, 0.8743], ["Y", 0.2227, 0.6655, 0.2439], ["O", 0.1655, 0.3156, 0.8306], ["O", 0.0652, 0.6605, 0.6303], ["O", 0.6251, 0.0448, 0.715], ["O", 0.3149, 0.8998, 0.5248], ["O", 0.6506, 0.6359, 0.1513], ["Y", 0.7019, 0.2947, 0.0446], ["Y", 0.4707, 0.8495, 0.4197], ["Y", 0.3195, 0.1311, 0.9426], ["O", 0.4471, 0.6478, 0.8838], ["O", 0.1656, 0.7807, 0.0823], ["O", 0.6189, 0.5521, 0.6649], ["O", 0.3097, 0.5328, 0.7044], ["O", 0.8632, 0.9634, 0.6912], ["Y", 0.6817, 0.3373, 0.3366], ["Y", 0.714, 0.5904, 0.4969], ["Y", 0.545, 0.9553, 0.8653], ["Zn", 0.9444, 0.0534, 0.5488], ["O", 0.1464, 0.7691, 0.3898], ["O", 0.9113, 0.0425, 0.9473], ["O", 0.8154, 0.7214, 0.5999], ["O", 0.3689, 0.9887, 0.3053], ["O", 0.2965, 0.2961, 0.2393], ["O", 0.071, 0.5555, 0.1661], ["O", 0.2303, 0.8303, 0.7436], ["O", 0.6147, 0.7138, 0.3852], ["O", 0.823, 0.8965, 0.4229], ["Y", 0.6406, 0.6622, 0.9612], ["Y", 0.2677, 0.7421, 0.9097], ["Y", 0.2168, 0.3538, 0.4061], ["Y", 0.21, 0.2136, 0.6484], ["O", 0.0715, 0.0343, 0.2313], ["O", 0.5584, 0.3235, 0.1854], ["O", 0.7438, 0.2553, 0.6465], ["O", 0.8143, 0.4332, 0.4438], ["O", 0.4013, 0.7524, 0.2501], ["O", 0.8262, 0.2883, 0.8911], ["Y", 0.927, 0.3194, 0.5541], ["Y", 0.0499, 0.9461, 0.7624], ["O", 0.0645, 0.9345, 0.557], ["Y", 0.5039, 0.5888, 0.2619], ["Zn", 0.5103, 0.685, 0.7174], ["Y", 0.5395, 0.1844, 0.607], ["Y", 0.4387, 0.4783, 0.5616], ["O", 0.7827, 0.1372, 0.1931], ["O", 0.3721, 0.9104, 0.9505], ["O", 0.4327, 0.0974, 0.0925], ["O", 0.0529, 0.282, 0.0806]]}, "structure_after_r2scan": {"lattice_angstrom": [[11.208, 0.222, -0.084], [0.222, 11.483, 0.151], [-0.084, 0.151, 11.187]], "sites_fractional": [["Y", 0.1295, 0.4766, 0.7349], ["Y", 0.4244, 0.1711, 0.2663], ["Y", 0.7067, 0.886, 0.6206], ["Y", 0.185, 0.9823, 0.3945], ["Y", 0.9688, 0.7742, 0.48], ["O", 0.1767, 0.1578, 0.4553], ["O", 0.1171, 0.3657, 0.5823], ["Y", 0.1769, 0.4209, 0.0669], ["O", 0.0252, 0.3486, 0.3537], ["O", 0.9082, 0.4643, 0.7068], ["O", 0.2886, 0.5426, 0.4168], ["O", 0.6576, 0.1057, 0.9453], ["O", 0.4393, 0.6911, 0.5575], ["Y", 0.7161, 0.0487, 0.3639], ["O", 0.0058, 0.1565, 0.692], ["O", 0.3482, 0.3439, 0.9817], ["O", 0.3628, 0.2948, 0.5329], ["O", 0.6236, 0.8583, 0.0143], ["Y", 0.4521, 0.9125, 0.1349], ["O", 0.8694, 0.1651, 0.4305], ["Y", 0.7837, 0.1194, 0.7854], ["O", 0.5691, 0.4778, 0.4093], ["Y", 0.9187, 0.4891, 0.28], ["O", 0.6222, 0.4438, 0.9364], ["Y", 0.7611, 0.9874, 0.0639], ["O", 0.8724, 0.6564, 0.3598], ["Y", 0.751, 0.7769, 0.2574], ["Y", 0.9901, 0.6782, 0.0284], ["O", 0.5768, 0.192, 0.4068], ["O", 0.5171, 0.3476, 0.7154], ["O", 0.6313, 0.9406, 0.2319], ["O", 0.8289, 0.6267, 0.9267], ["O", 0.8114, 0.3629, 0.1948], ["Zn", 0.3228, 0.9488, 0.6904], ["O", 0.6119, 0.806, 0.7731], ["Y", 0.0145, 0.2127, 0.9005], ["Y", 0.9673, 0.2006, 0.2447], ["Zn", 0.4196, 0.3914, 0.1332], ["O", 0.3683, 0.0941, 0.7484], ["O", 0.1473, 0.0517, 0.9175], ["Y", 0.9138, 0.655, 0.755], ["O", 0.8955, 0.8348, 0.1193], ["O", 0.5873, 0.9722, 0.4931], ["O", 0.1253, 0.5566, 0.9215], ["Y", 0.4403, 0.4535, 0.8548], ["Y", 0.2446, 0.7156, 0.5731], ["Y", 0.7224, 0.407, 0.7649], ["Y", 0.0585, 0.9444, 0.0667], ["O", 0.3495, 0.5459, 0.142], ["O", 0.0126, 0.7911, 0.8706], ["Y", 0.2229, 0.6653, 0.2519], ["O", 0.1764, 0.2933, 0.8238], ["O", 0.0684, 0.6531, 0.632], ["O", 0.6237, 0.046, 0.713], ["O", 0.3161, 0.9021, 0.5323], ["O", 0.6582, 0.6383, 0.1542], ["Y", 0.7036, 0.2854, 0.0477], ["Y", 0.4679, 0.8518, 0.4222], ["Y", 0.3081, 0.1548, 0.9341], ["O", 0.4521, 0.6456, 0.881], ["O", 0.1638, 0.7753, 0.0829], ["O", 0.6204, 0.5531, 0.6678], ["O", 0.3097, 0.5337, 0.7042], ["O", 0.8622, 0.9675, 0.6875], ["Y", 0.6804, 0.3343, 0.344], ["Y", 0.7166, 0.5924, 0.5006], ["Y", 0.5401, 0.9616, 0.8657], ["Zn", 0.9399, 0.0542, 0.5467], ["O", 0.1493, 0.7729, 0.3946], ["O", 0.9144, 0.0386, 0.9404], ["O", 0.8163, 0.7215, 0.604], ["O", 0.3671, 0.994, 0.3046], ["O", 0.2913, 0.3123, 0.2305], ["O", 0.0725, 0.554, 0.1765], ["O", 0.229, 0.8272, 0.7483], ["O", 0.6169, 0.718, 0.3852], ["O", 0.824, 0.8964, 0.4186], ["Y", 0.6428, 0.6674, 0.9611], ["Y", 0.2746, 0.7377, 0.9171], ["Y", 0.2139, 0.3604, 0.4046], ["Y", 0.2099, 0.2049, 0.6397], ["O", 0.0701, 0.0334, 0.2302], ["O", 0.5593, 0.3109, 0.1856], ["O", 0.7402, 0.2577, 0.6424], ["O", 0.8124, 0.4356, 0.443], ["O", 0.3981, 0.7603, 0.2526], ["O", 0.8253, 0.2802, 0.891], ["Y", 0.9276, 0.3167, 0.5545], ["Y", 0.0479, 0.9438, 0.7657], ["O", 0.0639, 0.9339, 0.5575], ["Y", 0.5085, 0.6004, 0.263], ["Zn", 0.5121, 0.687, 0.7141], ["Y", 0.5374, 0.1895, 0.6054], ["Y", 0.4366, 0.4796, 0.5595], ["O", 0.7873, 0.1317, 0.1858], ["O", 0.3766, 0.8926, 0.9529], ["O", 0.42, 0.0993, 0.0851], ["O", 0.0565, 0.2773, 0.0761]]}, "run_times": ["r²SCAN and HSE06 on the channel's crystal in our DFT code (4 atoms): 11 s on 16 vCPUs (Intel Xeon).", "melt, quench and vibrations of the glass with PET-MAD, 6 runs (98 atoms): 1,544 to 2,130 s each on 4 vCPUs (AMD EPYC).", "r²SCAN relaxation of the glass in our DFT code, 6 runs (98 atoms): 142 to 667 s each on 16 vCPUs (Intel Xeon).", "levels of the glass in our DFT code, once with HSE06 and twice with dielectric-dependent PBE0, 6 runs (98 atoms): 354 to 741 s each on 16 vCPUs (Intel Xeon).", "melt and quench of the insulator on the channel with PET-MAD, 10 runs (280 atoms): 936 to 2,673 s each on 16 vCPUs (AMD EPYC, Intel Xeon).", "r²SCAN relaxation of the stack in our DFT code, 10 runs (370 atoms): 285 to 1,100 s each on 16 vCPUs (Intel Xeon)."]}